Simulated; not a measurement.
{"title": "A matched pair for the selective deposition of HfO₂: HfCl₄, with aniline as the inhibitor, on Cu(111) and on ZnO", "precursor": "HfCl₄ [hafnium tetrachloride]", "inhibitor": "aniline", "co-reactant": "H₂O [water]", "series": ["Selective deposition: HfCl₄ [hafnium tetrachloride], after aniline, on two surfaces. The first is bare Cu(111), and the second is each member in turn"], "method": "Plane-wave PAW DFT, on periodic slabs. Learned potentials quenched any glass and proposed the poses and paths, and r²SCAN+rVV10 refined the lowest, so it gives the structures, bond lengths and charges. The other functionals' energies are single points on those structures, with hybrids only where the slab has a gap. A lower pose or path may exist, and only a few sorts of first reaction were searched. On a layer those were up to three sorts at what is left of the surface, and one attack on the inhibitor.", "known_errors": "Such calculations failed our test of whether they predict a measured selectivity. A kinetic rule, which we fixed beforehand, turned their energies into a call of growth on one surface, on the other, or with no selectivity. It was right for 22 of 50 published cases (44%), where always saying “no selectivity” is right for 25. Of the 25 selective cases it got 6 and had 3 backwards, and it called 9 of the other 25 selective. Where all the functionals agreed it was right for 19 of 38. On 24 further cases it got 11, as does that same guess. This tests the slabs, the energies and that rule together, and says nothing of any one energy's accuracy. The simpler comparisons of rates that are given here weren't tested themselves, and neither they nor the methods' agreement should be read as a forecast of whether or where a film grows. Each surface is one small, ideal patch, which is taken to stay as it is. A rate is that of the most reactive site that was found, however scarce, so a face with few such sites can seem as reactive as one with many. Steps, grain boundaries, dirt, later reactions, the precursor's decomposition in the gas and the growth of nuclei are left out, so a ratio of first steps' rates isn't a film's selectivity. This method's transition states missed our check against measurements: r²SCAN+rVV10 put 18 of 19, mostly of small molecules on silicon and metals, lower against the gas than experiments do, and was off by 0.38 eV on average (76% of their mean size, or 3.7 decades in a rate at 250 °C), and rev-vdW-DF2 by 0.30 eV (59%). A second check judged r²SCAN+rVV10's mean errors by pass marks that we fixed beforehand. Its measurements are mostly of small molecules, and its desorptions mostly of weakly bound ones, near 200 K. The 55 free-energy barriers to desorption from metals were 22% off, mostly too high, which passes, but is no better than guessing one value for all (rev-vdW-DF2 was 30% off, mostly too low, and misses). Without Au and Ag r²SCAN+rVV10's error is 32%, which would miss. The 31 on bare oxides and graphite were 18% off, which passes (rev-vdW-DF2 was 29% off, and misses). The 20 prefactors of desorption were 1.5 decades off, mostly too high, which only just passes, but is no better than guessing one value for all. The 16 free-energy barriers to a first reaction on metals were 26% off, mostly too low, which misses (rev-vdW-DF2 was 26% off, mostly too low, and misses). The 14 free-energy barriers to a layer's decomposition on metals were 51% off, mostly too high, which misses, and is no better than guessing one value for all (rev-vdW-DF2 was 50% off, and misses). The worst was four times too high, in a perfect layer that left its fragments no free site, and 3 more layers gave no value. The 10 chances that a precursor reacts at a collision were 4.2 decades off, too high in 8, which misses, and is no better than guessing one value for all (rev-vdW-DF2 was 4.0 decades off, too high in 8, and misses). About half of those references are our estimates from the dose that saturates a face, whereas the calculation is for its best site. The 12 chances that H₂ or CH₄ reacts at a collision with a metal were 1.6 decades off, too high in 12, which passes (rev-vdW-DF2 was 1.0 decades off, too high in 10, and passes). The 43 full layers' densities were 27% off, which misses. On metals the outcome was right for 42 of 43 molecules that react on heating, and 18 of 27 that leave whole, which misses. Another 5 of its slowest cases hadn't ended. No rate was checked for a precursor of Mo, Ru or Hf, on a native oxide, or for any precursor on a layer.", "definitions": "Energies are electronic ones, in eV, with no zero-point term. A binding energy, a top and a reaction energy count from the surface and the molecule apart, and are negative where they lie lower. A reaction's top is its highest saddle, or what stands in for one, and its products may lie higher still. Its barrier is that top above the whole molecule's bound state, as it's given. No barrier was searched between that state and the gas or a path's start, so the desorption barrier is taken as the binding's size. A reaction's values are those of the site where its path was followed, and its product may lie lower at another. A table of the fastest reaction's rates takes each method's own fastest at each temperature. But on a layer each reaction's way in from the gas was followed too, and gives the top where it's the harder step. A layer's loss counts from the intact layer, with any co-reactant apart. It's that of one of the better-held molecules, so a weaker one may go sooner, and the last ones later. A method that has no value for it is given r²SCAN+rVV10's in the fates. Those and the uptakes are a freshly dosed layer's, before any co-reactant. A star marks what is bound to the surface, and ·H a molecule or ligand that has taken up a hydrogen.", "rates": {"about": "Rates are by transition-state theory, from each named method's energies on r²SCAN+rVV10's structures, with a value for each temperature. The spread is the range of the methods' logarithms. rev-vdW-DF2 and optB88-vdW are close kin, so their agreement shows little. Gases are ideal, with their translation, rigid rotation, symmetry number and spin. Calculated vibrations are r²SCAN+rVV10's harmonic ones, of the whole molecule and of the surface's light atoms that it engages. A small imaginary one counts as real, and any under 50 cm⁻¹ is raised to that. Vibrations from the clean face are r²SCAN+rVV10's harmonic ones for the same sort of state without the inhibitor, so they leave out any entropy that crowding takes. Estimated vibrations come from a rule of ours, which turns a gas's rigid motions into soft vibrations and is fitted to calculated ones, so their prefactors are only typical ones. On 919 calculated states, most of them outside that fit, it misses the free energy's thermal part by 12% on average (about 13-fold in a rate at 280 °C), and by far more with bulky ligands, so it's shifted to match a like calculated state where there is one. Every site is taken to cover 0.2 nm², to match the calculated one, to ignore its neighbours and to trap each molecule that strikes it while it's empty. Desorption follows from that by detailed balance. “At once” marks a constant over kT/h, about 10¹³ s⁻¹, where this theory fails and no spread is given. A reaction's rate is how fast an unreacted site is converted for good, if that were its only reaction. A product can fall back until its by-product leaves, or until a further step uses it up, which is assumed to take a second. Only the time that a site spends unreacted is counted, unless a reaction's note says otherwise, so a rate can exceed that step's. A layer's group that leaves as a molecule counts as lost only once it's in the gas. An H atom that splits off an arriving molecule on a metal is assumed not to return. The rate includes the wait for a molecule, so it can't exceed the collisions, and methods that all reach that limit may still differ on the barrier. Tunnelling, other conformers and a weakly bound molecule's free gliding are left out, so the spread isn't the whole error. These are single steps on an ideal face, and not rates of growth.", "celsius": [150, 250, 350], "pressures_Pa": {"precursor": 10, "inhibitor": 100, "co-reactant": 100}}, "surfaces": {"Cu(111)": {"is": "bare Cu(111)", "work_function_eV": {"r²SCAN+rVV10": 4.93}}, "ZnO": {"is": "hydroxylated wurtzite ZnO(0001), with 5.6 bridging OH per nm²", "note": "The slab is undoped, so the field of the crystal's spontaneous polarisation isn't screened by carriers.", "slab's_band_edges_from_the_vacuum_eV": {"r²SCAN+rVV10": {"highest_filled": -4.23, "lowest_empty": -2.67}, "HSE06-D3(BJ)": {"highest_filled": -4.99, "lowest_empty": -2.13}}}}, "precursor_on_the_clean_surfaces": {"Cu(111)": {"cell": "0.88 nm², 64 atoms before the gas, 4×4 k-points and 510 eV", "whole_molecule": {"held_by": "4 bonds between its Hf and the face's Cu and 3 bonds between its Cl and the face's Cu", "shortest_distances_Å": {"its Hf to the face's Cu": 2.51, "its Cl to the face's Cu": 2.43}, "its_most_stretched_bond": "Hf–Cl, by 8%", "bader_charge_of_the_bound_molecule_e": -0.3, "binding_energy_eV": {"r²SCAN+rVV10": -1.24, "rev-vdW-DF2": -0.72, "optB88-vdW": -0.78, "spread": "0.52 eV (42%)"}, "vibrations": "calculated", "desorption": {"log10_prefactor_per_second_at_250_C": 16.5, "log10_rate_constant_per_second": {"r²SCAN+rVV10": [3.0, 5.6, 7.4], "rev-vdW-DF2": [9.2, 10.6, 11.6], "optB88-vdW": [8.5, 10.1, 11.1], "spread": [6.2, 5.0, 4.2]}}}, "fastest_reaction_by_r²SCAN+rVV10_at_250_C": {"equation": "HfCl₄ → HfCl₃* + Cl*", "doubts": ["Some of these results are doubtful; see the notes after them."], "sort": "scission of its Hf–Cl bond", "lengths_at_its_top_Å": {"Hf–Cl, parting": 2.95}, "bader_charge_of_the_gas's_atoms_at_its_end_e": -0.21, "reaction_energy_eV": {"r²SCAN+rVV10": -1.19, "rev-vdW-DF2": -0.71, "optB88-vdW": -0.77, "spread": "0.48 eV (40%)"}, "vibrations": "calculated", "log10_prefactor_per_second_at_250_C": 12.8, "notes_on_the_results": {"doubts": ["By r²SCAN+rVV10 at 250 °C its product mostly falls back, so its rate rests on the assumed further step, and would be higher if that is quicker, as when its parts move apart on the metal or one of them desorbs."]}}}, "ZnO": {"doubts": ["Some of these results are doubtful; see the notes after them."], "whole_molecule": {"held_by": "1 bond between its Hf and the face's O and 3 bonds between its Cl and the face's Zn", "shortest_distances_Å": {"its Hf to the face's O": 1.84, "its Cl to the face's Zn": 2.41}, "its_most_stretched_bond": "Hf–Cl, by 11%", "bader_charge_of_the_bound_molecule_e": -0.25, "binding_energy_eV": {"r²SCAN+rVV10": -3.83, "rev-vdW-DF2": -3.35, "optB88-vdW": -3.55, "HSE06-D3(BJ)": -4.12, "ωB97M-V": -3.83, "spread": "0.77 eV (20%)"}, "vibrations": "calculated", "desorption": {"log10_prefactor_per_second_at_250_C": 17.9, "log10_rate_constant_per_second": {"r²SCAN+rVV10": [-26.0, -17.6, -11.9], "rev-vdW-DF2": [-20.3, -13.0, -8.0], "optB88-vdW": [-22.7, -14.9, -9.7], "HSE06-D3(BJ)": [-29.5, -20.4, -14.3], "ωB97M-V": [-26.1, -17.7, -12.0], "spread": [9.2, 7.4, 6.3]}}}, "fastest_reaction_by_r²SCAN+rVV10_at_250_C": {"equation": "HfCl₄ → HfCl₃* + Cl*", "doubts": ["Some of these results are doubtful; see the notes after them."], "sort": "scission of its Hf–Cl bond", "lengths_at_its_top_Å": {"Hf–Cl, parting": 2.55, "Hf–O, forming": 2.2, "Cl–Zn, forming": 2.69}, "bader_charge_of_the_gas's_atoms_at_its_end_e": -0.21, "vibrations": "calculated", "log10_prefactor_per_second_at_250_C": 12.8, "notes_on_the_results": {"doubts": ["Its reaction energy is that of a lower form of the product, to which no way was calculated."]}}, "other_reactions": [{"equation": "O–H* + HfCl₄ → O–HfCl₃* + HCl", "r²SCAN+rVV10": {"reaction_energy_with_the_by_product_in_the_gas_eV": -2.18}}], "notes_on_the_results": {"doubts": ["The face has rearranged under the bound molecule, in that 7 of its Zn–O and 1 of its O–H bonds parted. The binding includes that, and no barrier to it was searched for."]}}}, "inhibitor_on_the_clean_surfaces": {"Cu(111)": {"cell": "0.88 nm², 64 atoms before the gas, 4×4 k-points and 510 eV", "whole_molecule": {"held_by": "1 bond between its N and the face's Cu", "shortest_distances_Å": {"its N to the face's Cu": 2.21}, "bader_charge_of_the_bound_molecule_e": 0.06, "binding_energy_eV": {"r²SCAN+rVV10": -1.18, "rev-vdW-DF2": -0.86, "optB88-vdW": -0.96, "spread": "0.32 eV (27%)"}, "vibrations": "calculated", "desorption": {"log10_prefactor_per_second_at_250_C": 17.2, "log10_rate_constant_per_second": {"r²SCAN+rVV10": [4.3, 6.8, 8.4], "rev-vdW-DF2": [8.1, 9.8, 11.0], "optB88-vdW": [6.9, 8.9, 10.2], "spread": [3.8, 3.0, 2.6]}}}, "fastest_reaction_by_r²SCAN+rVV10_at_250_C": {"equation": "aniline → NHPh* + H*, by N–H scission", "doubts": ["Some of these results are doubtful; see the notes after them."], "sort": "scission of its N–H bond", "lengths_at_its_top_Å": {"N–H, parting": 1.62}, "bader_charge_of_the_gas's_atoms_at_its_end_e": -0.78, "reaction_energy_eV": {"r²SCAN+rVV10": -0.78, "rev-vdW-DF2": -0.26, "optB88-vdW": -0.29, "spread": "0.52 eV (67%)"}, "vibrations": "calculated", "log10_prefactor_per_second_at_250_C": 12.5, "notes_on_the_results": {"doubts": ["By r²SCAN+rVV10 at 250 °C its H could return within a second, so its rate holds only if that H is carried off.", "Its reaction energy is that of a lower form of the product, to which no way was calculated."]}}, "other_reactions": [{"equation": "aniline → C₆H₆N* + H*, by C–H scission", "r²SCAN+rVV10": {"reaction_energy_eV": -0.48}}]}, "ZnO": {"doubts": ["Some of these results are doubtful; see the notes after them."], "whole_molecule": {"held_by": "1 bond between its N and the face's Zn and 2 hydrogen bonds between its H and the face's O", "shortest_distances_Å": {"its N to the face's Zn": 2.18, "its H to the face's O": 1.92}, "bader_charge_of_the_bound_molecule_e": 0.06, "binding_energy_eV": {"r²SCAN+rVV10": -1.69, "rev-vdW-DF2": -1.34, "optB88-vdW": -1.56, "HSE06-D3(BJ)": -1.7, "ωB97M-V": -1.66, "spread": "0.36 eV (21%)"}, "vibrations": "calculated", "desorption": {"log10_prefactor_per_second_at_250_C": 18.4, "log10_rate_constant_per_second": {"r²SCAN+rVV10": [-0.5, 3.2, 5.6], "rev-vdW-DF2": [3.7, 6.5, 8.4], "optB88-vdW": [1.0, 4.4, 6.6], "HSE06-D3(BJ)": [-0.6, 3.0, 5.5], "ωB97M-V": [-0.2, 3.4, 5.8], "spread": [4.3, 3.5, 2.9]}}}, "fastest_reaction_by_r²SCAN+rVV10_at_250_C": {"equation": "OH* + aniline → NHPh* + H₂O", "sort": "condensation of its N–H with the face's O–H group", "reaction_energy_with_the_by_product_in_the_gas_eV": {"r²SCAN+rVV10": -0.31, "rev-vdW-DF2": -0.08, "optB88-vdW": -0.21, "HSE06-D3(BJ)": -0.42, "ωB97M-V": -0.29, "spread": "0.34 eV (110%)"}, "desorption_barrier_of_the_by_product_eV": {"r²SCAN+rVV10": 1.03, "rev-vdW-DF2": 0.91, "optB88-vdW": 0.96, "HSE06-D3(BJ)": 0.95}, "vibrations": "calculated", "notes_on_the_results": {"doubts": ["Its energy rises all the way to its products, with no transition state."]}}, "other_reactions": [{"equation": "aniline → NHPh* + H*, by N–H scission", "notes_on_the_results": {"doubts": ["At 250 °C its product mostly falls back."]}}], "notes_on_the_results": {"doubts": ["The face has rearranged under the bound molecule, in that 4 of its Zn–O bonds parted. The binding includes that, and no barrier to it was searched for."]}}}, "inhibitor_layers": {"Cu(111)": {"form": "a layer of C₆H₆N from aniline, held by N–Cu bonds (aniline → C₆H₆N* + ½ H₂)", "height_Å": 6.4, "bonds_to_the_face": {"N–Cu": {"for_each_molecule": 2.0, "mean_Å": 2.04}}, "share_of_the_face_hidden_from_above": 1.0, "widest_opening_from_above_Å": 0.1, "widest_opening_with_one_missing_Å": 1.8, "loss_by_H₂O": {"equation": "C₆H₆N* + H₂O → aniline + OH*", "doubts": ["Some of these results are doubtful; see the notes after them."], "reaction_energy_with_the_by_product_in_the_gas_eV": {"r²SCAN+rVV10": 0.24, "rev-vdW-DF2": 0.18, "optB88-vdW": 0.34, "spread": "0.16 eV (67%)"}, "the_same_with_the_product_settled_to_a_lower_form_which_the_rates_do_not_use_eV": {"r²SCAN+rVV10": 0.1, "rev-vdW-DF2": 0.03, "optB88-vdW": 0.17, "spread": "0.14 eV (140%)"}, "vibrations": "calculated", "log10_rate_per_molecule_per_second": {"r²SCAN+rVV10": [0.7, 0.9, 1.0], "rev-vdW-DF2": [-0.9, -0.4, 0.0], "optB88-vdW": [-0.5, 0.0, 0.3], "spread": [1.6, 1.3, 1.0]}, "notes_on_the_results": {"doubts": ["The layer is crowded, in that its weakest molecule gains 0.6 eV less than a lone one in r²SCAN+rVV10. Any one molecule's loss can relieve that, so a fast loss may only thin the layer."]}}, "notes_on_the_results": {"doubts": ["At 200 °C, with the inhibitor at 100 Pa and what it gives off at 0.1 Pa, this layer's free energy is about 1.2 eV a cell above that of the clean face, by r²SCAN+rVV10 and a lone molecule's thermal terms. So it would fill only with more of the inhibitor, or less of that gas."]}}, "ZnO": {"form": "a layer of C₆H₆N from aniline, held by N–Zn bonds, in place of some of the face's OH (aniline + OH* → C₆H₆N* + H₂O)", "molecules_in_the_cell": 7, "molecules_per_nm2": 4.9, "height_Å": 5.0, "bonds_to_the_face": {"N–Zn": {"for_each_molecule": 1.7, "mean_Å": 2.07}}, "share_of_the_face_hidden_from_above": 0.99, "widest_opening_from_above_Å": 0.8, "widest_opening_with_one_missing_Å": 2.6, "face's_protons_left_in_the_cell": {"O–H": 1}, "loss_by_heat": {"equation": "C₆H₆N* + H* → aniline", "doubts": ["The step C₆H₆N* + H* → aniline uses up a cell's 1 remaining acidic H, so by itself it can take at most 1 of its 7 molecules, and only thins the layer.", "Some of these results are doubtful; see the notes after them."], "reaction_energy_with_the_by_product_in_the_gas_eV": {"r²SCAN+rVV10": 1.51, "rev-vdW-DF2": 1.18, "optB88-vdW": 1.45, "HSE06-D3(BJ)": 1.57, "spread": "0.39 eV (26%)"}, "vibrations": "calculated", "log10_rate_per_molecule_per_second": {"r²SCAN+rVV10": [-0.7, 2.0, 3.8], "rev-vdW-DF2": [1.7, 4.0, 5.5], "optB88-vdW": [1.3, 3.6, 5.2], "HSE06-D3(BJ)": [-0.8, 1.9, 3.8], "spread": [2.5, 2.1, 1.7]}, "notes_on_the_results": {"doubts": ["A stretch of its way has no located saddle, and a higher one may lie there.", "The layer is crowded, in that its weakest molecule gains 0.6 eV less than a lone one in r²SCAN+rVV10. Any one molecule's loss can relieve that, so a fast loss may only thin the layer."]}}, "notes_on_the_results": {"doubts": ["At 200 °C, with the inhibitor at 100 Pa and what it gives off at 0.1 Pa, this layer's free energy is up to 0.9 eV a cell above that of a layer of 4 molecules, by r²SCAN+rVV10 and a lone molecule's thermal terms. So it would fill only with more of the inhibitor, or less of that gas."]}}}, "precursor_on_a_layer_with_one_molecule_missing": {"Cu(111)": {"note": "These take the layer as given, though r²SCAN+rVV10 doesn't show it to stay at 350 °C.", "cell": "1.48 nm², with 199 atoms in the slab and its layer, 2×2 k-points and a cutoff of 510 eV", "not_searched": ["The products of scission of its Hf–Cl bond didn't keep their bonds as DFT relaxed them."], "whole_molecule": {"held_by": "no bond or hydrogen bond, going by distances", "shortest_distances_Å": {"its Hf to an inhibitor's H": 3.23}, "height_of_its_Hf_above_the_undisturbed_layer's_highest_heavy_atom_Å": 3.1, "bader_charge_of_the_bound_molecule_e": -0.01, "binding_energy_eV": {"r²SCAN+rVV10": -0.38, "rev-vdW-DF2": -0.32, "optB88-vdW": -0.5, "spread": "0.18 eV (47%)"}, "vibrations": "estimated", "desorption": {"log10_rate_constant_per_second": {"r²SCAN+rVV10": ["at once", "at once", "at once"], "rev-vdW-DF2": ["at once", "at once", "at once"], "optB88-vdW": [11.8, 12.8, "at once"]}}}}, "ZnO": {"note": "These take the layer as given, though r²SCAN+rVV10 doesn't show it to stay at 250 or 350 °C.", "cell": "1.44 nm², with 218 atoms in the slab and its layer, 1×1 k-points and a cutoff of 540 eV", "whole_molecule": {"held_by": "no bond or hydrogen bond, going by distances", "shortest_distances_Å": {"its Cl to an inhibitor's H": 2.86}, "height_of_its_Hf_above_the_undisturbed_layer's_highest_heavy_atom_Å": 1.3, "bader_charge_of_the_bound_molecule_e": 0.0, "binding_energy_eV": {"rev-vdW-DF2": -0.48, "optB88-vdW": -0.72, "HSE06-D3(BJ)": -0.72}, "vibrations": "estimated", "desorption": {"log10_prefactor_per_second_at_250_C": 16.5, "log10_rate_constant_per_second": {"r²SCAN+rVV10": [11.1, 12.1, 12.8], "rev-vdW-DF2": [12.1, 13.0, "at once"], "optB88-vdW": [9.3, 10.7, 11.6], "HSE06-D3(BJ)": [9.3, 10.7, 11.6], "spread": [2.8, 2.3, null]}}}}}}